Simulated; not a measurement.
{"formula": "Fr2Pb2Ge2O7", "space_group": "P-3m1", "property": "relaxed structure and formation energy", "method": {"name": "r²SCAN", "program": "dft", "known_error": "On oxides and halides in our tests, it missed measured formation enthalpies by 0.07 eV per atom and volumes by 1% on average."}, "notes": ["A learned potential took the relaxation's first steps, and DFT finished it. No distortion of lower symmetry was looked for, except any that an order of spins or orbitals brings, so the crystal may be unstable against one.", "The values with spin–orbit coupling rest on a further run, with no atom moved. All the others leave it out. In our tests on four compounds of Pb, formation energies lay 0.12 eV per atom below measured enthalpies on average without the coupling, and 0.03 below with it.", "The hull is built from a list of measured and predicted phases of these elements, in the same method. Most of those were relaxed by a learned potential and then loosely by DFT, which in a few left the potential's cell as it was.", "A label such as O1 counts that element's sites, in the structure's order.", "Our list of phases has no other structure of this formula, so none was compared.", "Nearly all the compounds of Fr from which the hull is built are copies of like elements' compounds, so a missing competing phase is likelier than usual.", "Francium has no stable isotope, so this crystal is radioactive.", "The gap in r²SCAN is typically 20 to 30% too narrow, by our tests."], "structure": {"cell": {"a": 5.959, "c": 8.832}, "sites": [["Fr", "2d", "1/3", "2/3", 0.4032], ["Pb", "2d", "1/3", "2/3", 0.8852], ["Ge", "2c", 0, 0, 0.2007], ["O", "1a", 0, 0, 0], ["O", "6i", 0.1609, 0.8391, 0.7364]], "relaxed_in": "r²SCAN", "before_relaxation": {"source": "a guess, made by putting other elements into another crystal's structure, with its cell estimated from like compounds, by learned potentials and a fit to DFT's volumes", "space_group": "P-3m1", "cell": {"a": 5.995, "c": 8.642}, "sites": [["Fr", "2d", "1/3", "2/3", 0.406], ["Pb", "2d", "1/3", "2/3", 0.8826], ["Ge", "2c", 0, 0, 0.2072], ["O", "1a", 0, 0, 0], ["O", "6i", 0.1613, 0.8387, 0.7277]]}}, "values": {"formation_energy_eV_per_atom": -1.725, "energy_above_hull_meV_per_atom": 0, "band_gap_eV": 3.78, "gap_is_direct": false, "least_direct_gap_eV": 3.85, "density_g_per_cm3": 6.83, "volume_Å3_per_atom": 20.9, "magnetic_order": "none", "formation_energy_with_spin_orbit_eV_per_atom": -1.69, "band_gap_with_spin_orbit_eV": 3.69, "least_direct_gap_with_spin_orbit_eV": 3.76, "dimensions_of_bonding": 3, "is_polar": false, "nearest_neighbours_Å": {"Ge–O": 1.75, "Pb–O": 2.21, "Fr–O": 3.23}, "neighbours": {"Fr": "9 O (6 at 3.23 and 3 at 3.44 Å)", "Pb": "3 O at 2.21 Å [PbO₃ trigonal pyramid]", "Ge": "4 O (3 at 1.75 and 1 at 1.77 Å) [GeO₄ tetrahedron]", "O1": "2 Ge at 1.77 Å (180° apart)", "O2": "1 Ge at 1.75 Å, 1 Pb at 2.21 Å (Ge–O–Pb 125°) and 3 Fr (2 at 3.23 and 1 at 3.44 Å)"}, "shortest_distances_of_other_pairs_Å": {"Pb–Ge": 3.52, "Ge–Ge": 3.54, "Fr–Fr": 3.84, "Fr–Ge": 3.88, "Pb–Pb": 3.99}, "lowest_mixture_of_other_formulas": [{"formula": "Fr2GeO3", "space_group": "P2_1/c", "share_of_atoms": 0.462, "formation_energy_eV_per_atom": -1.827, "structure_is_by_analogy": true}, {"formula": "Pb5Ge3O11", "space_group": "P3", "share_of_atoms": 0.365, "formation_energy_eV_per_atom": -1.567, "structure_is_from": "the Materials Project"}, {"formula": "Pb3GeO5", "space_group": "P2_1", "share_of_atoms": 0.173, "formation_energy_eV_per_atom": -1.475, "structure_is_from": "the Materials Project"}], "energy_above_that_mixture_meV_per_atom": -54}, "notes_on_the_results": {"notes": ["Through its 3 O, Pb shares corners with 3 Ge. Through its 4 O, Ge shares corners with 3 Pb and 1 Ge (Ge–O–Ge 180°). That count leaves out Fr.", "The formation energy is relative to bcc Fr (a calculated form, as the solid has never been made), fcc Pb, diamond Ge and O₂ molecules.", "The relaxed crystal is itself among the listed phases, one built by analogy with a form of Cs₂Pb₂Ge₂O₇.", "No moments survive from a start with parallel spins.", "The band gap is indirect, from a point near k = (0.23, 0.22, 0.47) to K. The least direct gap lies at K. Here k is in the reciprocal axes of the conventional cell."]}, "run_times": {"relaxation_and_ground_state": ["The learned potential PET-MAD, first guess at the structure, which DFT may not use (13 atoms): 9 s on 4 vCPUs (AMD EPYC).", "r²SCAN single point, 3 runs (13 atoms): from 6 s (36 k-points) to 15 s (36 k-points, spin-polarised) on 4 vCPUs (AMD EPYC), summing to 34 s.", "r²SCAN relaxation (13 atoms, 36 k-points, 6 steps): 27 s on 4 vCPUs (AMD EPYC).", "r²SCAN single point with band energies, 3 runs (13 atoms, 36 k-points): from 10 s (bands at 21 k-points) to 16 s (bands at 47 k-points) on 4 vCPUs, summing to 37 s.", "r²SCAN+SOC single point with band energies (13 atoms, 36 k-points, bands at 13 k-points): 24 s on 16 vCPUs (Intel Xeon).", "Together these used 14 vCPU-minutes."]}}